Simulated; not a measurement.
{"series": "Ions by the loss of X from TiHX3, in the gas", "what_changes": "the ligand X", "about": "These values are gathered from the members' own records, and the series may have further members that aren't given here. A pair of members is compared in the methods that have both. The methods disagree on it if two put it in opposite orders, each by more than any stated margin, and it's otherwise too close to tell if one is within that margin. Signs are counted likewise. A percentage is null where the mean size is within the margin. Agreement between methods doesn't show that they're right.", "quantities": [{"quantity": "the threshold at 0 K of dissociative attachment, with the electron on what is lost, in eV", "methods_and_checks": ["A threshold is the least energy that an electron has to bring for the parts at rest, with no barrier or resonance calculated, and a negative one means that the step gives out energy. Single points in PySCF, in a triple-zeta basis with diffuse functions (quadruple zeta for CCSD(T)), on ωB97X-D3(BJ) structures, with a shared spin–orbit shift and, unless the value is vertical, zero-point energy. A member may never have been made. Each ion has the lowest form that any start reached. Other isomers weren't searched for, and may lie lower. Thresholds of attachment aren't checked against measurements."], "members": [{"member": "e⁻ + TiH(iPr)3 → TiH(iPr)2 + iPr⁻ (X = iPr, isopropyl)", "note": "TiH(iPr)2 has 4 further Ti–H contacts at a bonding distance (2.14 Å).", "ωB97M-V": 2.55, "PBE0-D3(BJ)": 2.58, "r²SCAN-D4": 2.65, "B2GP-PLYP-D3(BJ)": 2.86}, {"member": "e⁻ + TiH(vinyl)3 → TiH(vinyl)2 + C2H3⁻ (X = vinyl, vinyl)", "note": "TiH(vinyl)3 has 3 further Ti–C contacts at a bonding distance (2.35 Å) and 3 further Ti–H contacts at a bonding distance (2.07 Å). TiH(vinyl)2 has 2 further Ti–C contacts at a bonding distance (2.34 Å) and 2 further Ti–H contacts at a bonding distance (2.06 Å). ωB97M-V is 0.38 eV from CCSD(T) for this value, so the main value is unsure.", "ωB97M-V": 1.92, "PBE0-D3(BJ)": 2.21, "r²SCAN-D4": 2.31, "B2GP-PLYP-D3(BJ)": 2.37, "CCSD(T)": 2.31}, {"member": "e⁻ + TiHF3 → TiHF2 + F⁻ (X = F)", "ωB97M-V": 2.48, "PBE0-D3(BJ)": 2.6, "r²SCAN-D4": 2.93, "B2GP-PLYP-D3(BJ)": 2.58, "CCSD(T)": 2.68}, {"member": "e⁻ + TiHCl3 → TiHCl2 + Cl⁻ (X = Cl)", "note": "ωB97M-V is 0.38 eV from CCSD(T) for this value, so the main value is unsure.", "ωB97M-V": 0.41, "PBE0-D3(BJ)": 0.6, "r²SCAN-D4": 0.89, "B2GP-PLYP-D3(BJ)": 0.77, "CCSD(T)": 0.79}, {"member": "e⁻ + TiH(NHMe)3 → TiH(NHMe)2 + NHMe⁻ (X = NHMe, methylamido)", "ωB97M-V": 3.11, "PBE0-D3(BJ)": 3.23, "r²SCAN-D4": 3.37, "B2GP-PLYP-D3(BJ)": 3.43, "CCSD(T)": 3.46}], "agreement": {"margin": 0.05, "all methods": {"on_each_member's_sign": {"agree": 5, "disagree": 0}, "on_each_pair's_order": {"agree": 9, "disagree": 1}}, "PBE0-D3(BJ) against ωB97M-V": {"on_each_member's_sign": {"agree": 5, "disagree": 0}, "on_each_pair's_order": {"agree": 9, "disagree": 0, "too_close_to_tell": 1}, "mean_difference": 0.15, "mean_absolute_difference_as_percent_of_the_mean_size": 7.2, "mean_absolute_difference_in_changes_between_members_as_percent_of_their_mean_size": 9.8}, "r²SCAN-D4 against ωB97M-V": {"on_each_member's_sign": {"agree": 5, "disagree": 0}, "on_each_pair's_order": {"agree": 9, "disagree": 1}, "mean_difference": 0.336, "mean_absolute_difference_as_percent_of_the_mean_size": 16.0, "mean_absolute_difference_in_changes_between_members_as_percent_of_their_mean_size": 15.8}, "B2GP-PLYP-D3(BJ) against ωB97M-V": {"on_each_member's_sign": {"agree": 5, "disagree": 0}, "on_each_pair's_order": {"agree": 10, "disagree": 0}, "mean_difference": 0.308, "mean_absolute_difference_as_percent_of_the_mean_size": 14.7, "mean_absolute_difference_in_changes_between_members_as_percent_of_their_mean_size": 12.4}, "CCSD(T) against ωB97M-V": {"on_each_member's_sign": {"agree": 4, "disagree": 0}, "on_each_pair's_order": {"agree": 6, "disagree": 0}, "mean_difference": 0.33, "mean_absolute_difference_as_percent_of_the_mean_size": 16.7, "mean_absolute_difference_in_changes_between_members_as_percent_of_their_mean_size": 6.9}}}, {"quantity": "the threshold at 0 K of dissociative ionisation, in eV", "methods_and_checks": ["A threshold is the least energy that an electron has to bring for the parts at rest, with no barrier or resonance calculated, and a negative one means that the step gives out energy. Single points in PySCF, in a triple-zeta basis with diffuse functions (quadruple zeta for CCSD(T)), on ωB97X-D3(BJ) structures, with a shared spin–orbit shift and, unless the value is vertical, zero-point energy. A member may never have been made. Each ion has the lowest form that any start reached. Other isomers weren't searched for, and may lie lower. The check that follows covers only the members that are marked as within it. On 16 measured thresholds of dissociative ionisation (of halomethanes, three hydrides and three carbonyls), ωB97M-V is off by a mean of 0.25 eV (2.1%), which passes the limit of 3% that was set beforehand, as do its trends."], "members": [{"member": "e⁻ + TiH(iPr)3 → TiH(iPr)2⁺ + iPr + 2 e⁻ (X = iPr, isopropyl)", "ωB97M-V": 7.95, "PBE0-D3(BJ)": 7.78, "r²SCAN-D4": 7.7, "B2GP-PLYP-D3(BJ)": 7.92}, {"member": "e⁻ + TiH(vinyl)3 → TiH(vinyl)2⁺ + C2H3 + 2 e⁻ (X = vinyl, vinyl)", "note": "TiH(vinyl)3 has 3 further Ti–C contacts at a bonding distance (2.35 Å) and 3 further Ti–H contacts at a bonding distance (2.07 Å).", "ωB97M-V": 9.54, "PBE0-D3(BJ)": 9.55, "r²SCAN-D4": 9.47, "B2GP-PLYP-D3(BJ)": 9.64, "CCSD(T)": 9.74}, {"member": "e⁻ + TiHF3 → TiHF2⁺ + F + 2 e⁻ (X = F)", "ωB97M-V": 14.86, "PBE0-D3(BJ)": 14.8, "r²SCAN-D4": 14.94, "B2GP-PLYP-D3(BJ)": 14.93, "CCSD(T)": 14.99}, {"member": "e⁻ + TiHCl3 → TiHCl2⁺ + Cl + 2 e⁻ (X = Cl)", "note": "The triplet of TiHCl2⁺ lies too close to its singlet to be sure of its spin.", "ωB97M-V": 12.82, "PBE0-D3(BJ)": 12.81, "r²SCAN-D4": 12.89, "B2GP-PLYP-D3(BJ)": 12.85, "CCSD(T)": 12.87}, {"member": "e⁻ + TiH(NHMe)3 → TiH(NHMe)2⁺ + NHMe + 2 e⁻ (X = NHMe, methylamido)", "ωB97M-V": 10.11, "PBE0-D3(BJ)": 9.99, "r²SCAN-D4": 9.92, "B2GP-PLYP-D3(BJ)": 10.13, "CCSD(T)": 10.35}], "agreement": {"margin": 0.05, "all methods": {"on_each_member's_sign": {"agree": 5, "disagree": 0}, "on_each_pair's_order": {"agree": 10, "disagree": 0}}, "PBE0-D3(BJ) against ωB97M-V": {"on_each_member's_sign": {"agree": 5, "disagree": 0}, "on_each_pair's_order": {"agree": 10, "disagree": 0}, "mean_difference": -0.07, "mean_absolute_difference_as_percent_of_the_mean_size": 0.7, "mean_absolute_difference_in_changes_between_members_as_percent_of_their_mean_size": 2.7}, "r²SCAN-D4 against ωB97M-V": {"on_each_member's_sign": {"agree": 5, "disagree": 0}, "on_each_pair's_order": {"agree": 10, "disagree": 0}, "mean_difference": -0.072, "mean_absolute_difference_as_percent_of_the_mean_size": 1.2, "mean_absolute_difference_in_changes_between_members_as_percent_of_their_mean_size": 5.4}, "B2GP-PLYP-D3(BJ) against ωB97M-V": {"on_each_member's_sign": {"agree": 5, "disagree": 0}, "on_each_pair's_order": {"agree": 10, "disagree": 0}, "mean_difference": 0.038, "mean_absolute_difference_as_percent_of_the_mean_size": 0.5, "mean_absolute_difference_in_changes_between_members_as_percent_of_their_mean_size": 1.8}, "CCSD(T) against ωB97M-V": {"on_each_member's_sign": {"agree": 4, "disagree": 0}, "on_each_pair's_order": {"agree": 6, "disagree": 0}, "mean_difference": 0.155, "mean_absolute_difference_as_percent_of_the_mean_size": 1.3, "mean_absolute_difference_in_changes_between_members_as_percent_of_their_mean_size": 3.4}}}, {"quantity": "the threshold at 0 K of dissociative attachment, with the electron on what remains, in eV", "methods_and_checks": ["A threshold is the least energy that an electron has to bring for the parts at rest, with no barrier or resonance calculated, and a negative one means that the step gives out energy. Single points in PySCF, in a triple-zeta basis with diffuse functions (quadruple zeta for CCSD(T)), on ωB97X-D3(BJ) structures, with a shared spin–orbit shift and, unless the value is vertical, zero-point energy. A member may never have been made. Each ion has the lowest form that any start reached. Other isomers weren't searched for, and may lie lower. Thresholds of attachment aren't checked against measurements."], "members": [{"member": "e⁻ + TiH(iPr)3 → TiH(iPr)2⁻ (rearranged) + iPr (X = iPr, isopropyl)", "note": "TiH(iPr)2⁻ has 4 stretched or broken Ti–H bonds (3.24, 3.27, 3.34, 3.36 Å). So this value isn't comparable with an intact ion's.", "ωB97M-V": 1.62, "PBE0-D3(BJ)": 1.67, "r²SCAN-D4": 1.81, "B2GP-PLYP-D3(BJ)": 1.99}, {"member": "e⁻ + TiH(vinyl)3 → TiH(vinyl)2⁻ (rearranged) + C2H3 (X = vinyl, vinyl)", "note": "TiH(vinyl)3 has 3 further Ti–C contacts at a bonding distance (2.35 Å) and 3 further Ti–H contacts at a bonding distance (2.07 Å). TiH(vinyl)2⁻ has 1 stretched or broken Ti–H bond (2.99 Å). So this value isn't comparable with an intact ion's. ωB97M-V is 0.49 eV from CCSD(T) for this value, so the main value is unsure. CCSD(T) is unsure, since its triples move it by 0.74 eV for this value.", "ωB97M-V": 1.99, "PBE0-D3(BJ)": 2.14, "r²SCAN-D4": 2.24, "B2GP-PLYP-D3(BJ)": 2.47, "CCSD(T)": 2.48}, {"member": "e⁻ + TiHF3 → TiHF2⁻ + F (X = F)", "ωB97M-V": 4.68, "PBE0-D3(BJ)": 4.67, "r²SCAN-D4": 5.16, "B2GP-PLYP-D3(BJ)": 4.87, "CCSD(T)": 4.96}, {"member": "e⁻ + TiHCl3 → TiHCl2⁻ + Cl (X = Cl)", "note": "ωB97M-V is 0.49 eV from CCSD(T) for this value, so the main value is unsure. CCSD(T) is unsure, since its triples move it by 0.78 eV for this value.", "ωB97M-V": 2.1, "PBE0-D3(BJ)": 2.31, "r²SCAN-D4": 2.76, "B2GP-PLYP-D3(BJ)": 2.54, "CCSD(T)": 2.59}, {"member": "e⁻ + TiH(NHMe)3 → TiH(NHMe)2⁻ + NHMe (X = NHMe, methylamido)", "note": "ωB97M-V is 0.48 eV from CCSD(T) for this value, so the main value is unsure. CCSD(T) is unsure, since its triples move it by 0.62 eV for this value.", "ωB97M-V": 3.26, "PBE0-D3(BJ)": 3.27, "r²SCAN-D4": 3.45, "B2GP-PLYP-D3(BJ)": 3.68, "CCSD(T)": 3.74}], "agreement": {"margin": 0.05, "all methods": {"on_each_member's_sign": {"agree": 5, "disagree": 0}, "on_each_pair's_order": {"agree": 10, "disagree": 0}}, "PBE0-D3(BJ) against ωB97M-V": {"on_each_member's_sign": {"agree": 5, "disagree": 0}, "on_each_pair's_order": {"agree": 10, "disagree": 0}, "mean_difference": 0.082, "mean_absolute_difference_as_percent_of_the_mean_size": 3.2, "mean_absolute_difference_in_changes_between_members_as_percent_of_their_mean_size": 7.8}, "r²SCAN-D4 against ωB97M-V": {"on_each_member's_sign": {"agree": 5, "disagree": 0}, "on_each_pair's_order": {"agree": 10, "disagree": 0}, "mean_difference": 0.354, "mean_absolute_difference_as_percent_of_the_mean_size": 13.0, "mean_absolute_difference_in_changes_between_members_as_percent_of_their_mean_size": 16.6}, "B2GP-PLYP-D3(BJ) against ωB97M-V": {"on_each_member's_sign": {"agree": 5, "disagree": 0}, "on_each_pair's_order": {"agree": 10, "disagree": 0}, "mean_difference": 0.38, "mean_absolute_difference_as_percent_of_the_mean_size": 13.9, "mean_absolute_difference_in_changes_between_members_as_percent_of_their_mean_size": 8.8}, "CCSD(T) against ωB97M-V": {"on_each_member's_sign": {"agree": 4, "disagree": 0}, "on_each_pair's_order": {"agree": 6, "disagree": 0}, "mean_difference": 0.435, "mean_absolute_difference_as_percent_of_the_mean_size": 14.5, "mean_absolute_difference_in_changes_between_members_as_percent_of_their_mean_size": 6.9}}}]}